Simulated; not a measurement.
{"formula": "Fe2SiO4", "space_group": "P-1", "property": "the elastic constants, and the bulk, shear and Young's moduli", "method": {"name": "small strains, starting from the crystal as relaxed in vdW-DF2", "program": "VASP 6.6.1", "run_in": "vdW-DF2", "as_run": ["VASP strained the relaxed crystal, in vdW-DF2."], "in_general": "The cell is strained slightly along each independent direction, its atoms are relaxed, and the elastic constants are read from the stresses, in the ground state's own method and magnetic order. The moduli are Hill's means for a dense polycrystal at 0 K. They say how a perfect crystal gives at first, and nothing of when it yields or breaks. Our DFT code, VASP or ABINIT gives the forces and stresses, and our own scripts fit the constants to them. Outside our DFT code they also relax the atoms, and they correct VASP's stress for its cutoff.", "caveats": ["The ground state's runs didn't search the filling of the open d or f shell, so a state of lower energy, perhaps with a gap, may have been missed."]}, "notes": ["VASP strained the relaxed crystal, in vdW-DF2."], "values": {"bulk_modulus_in_GPa": null, "shear_modulus_in_GPa": null, "Young's_modulus_in_GPa": null}, "structure": {"cell": {"a": 4.925, "b": 6.189, "c": 10.958, "alpha": 86.49, "beta": 89.26, "gamma": 89.08}, "sites": [["Fe", "1a", 0, 0, 0], ["Fe", "1c", 0, 0.5, 0], ["Fe", "1f", 0.5, 0, 0.5], ["Fe", "1h", 0.5, 0.5, 0.5], ["Fe", "2i", 0.0175, 0.2266, 0.7117], ["Fe", "2i", 0.4779, 0.222, 0.2128], ["Si", "2i", 0.0643, 0.7352, 0.6004], ["Si", "2i", 0.4369, 0.7307, 0.1017], ["O", "2i", 0.2024, 0.4947, 0.6435], ["O", "2i", 0.2063, 0.7798, 0.4606], ["O", "2i", 0.2068, 0.9216, 0.682], ["O", "2i", 0.23, 0.2703, 0.9026], ["O", "2i", 0.2676, 0.2566, 0.3994], ["O", "2i", 0.2926, 0.7788, 0.9634], ["O", "2i", 0.295, 0.9225, 0.1831], ["O", "2i", 0.3031, 0.4965, 0.1501]], "relaxed_in": "vdW-DF2", "starting_structure": "a measured one from the Crystallography Open Database"}, "notes_on_the_results": {"notes": ["Stiffness: no result. A strained cell's calculation didn't finish."]}, "run_times": {"this_calculation": ["The learned potential PET-OMat, finite-difference Hessian to precondition DFT's relaxation, 8 runs (28 atoms): 14 to 18 s each on 4 vCPUs (AMD EPYC), summing to 2.1 min.", "VASP, vdW-DF2 relaxation in a fixed cell for the elastic constants, 7 runs (28 atoms, 400 k-points, spin-polarised): from 6.3 h (5 steps) to 14 h (8 steps) on 32 vCPUs, summing to 66 h.", "VASP, vdW-DF2 relaxation in a fixed cell for the elastic constants, unfinished (28 atoms, 400 k-points, spin-polarised): 19 h on 32 vCPUs (AMD EPYC).", "Together these used 2736 vCPU-hours."]}}